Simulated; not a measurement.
{"formula": "Pd5Cu3", "space_group": "Fmmm", "property": "optical response and colour of a metal", "method": {"name": "r²SCAN", "program": "dft", "known_error": "In our tests on 21 metals, its reflectance near 633 nm missed the measured one by 4 percentage points in the median, but by 19 to 28 in copper, TiN and AuAl₂, and in an earlier test by 38 in VN."}, "notes": ["The spectrum is that of independent particles, without local fields or spin–orbit coupling. The free electrons' damping isn't calculated, but taken as 0.1 eV. The transitions between bands are smeared by 0.1 eV, and their lifetimes, which would smooth peaks and dips, are left out.", "A reflectance is a flat surface's at normal incidence, and the colour is that of its mirror reflection in daylight. They and ε are means over polarisations. The film is free-standing and has that mean ε, and the sunlight is AM1.5G. The sphere is far smaller than the wavelength, and a value for a range is a mean over photon energy.", "r²SCAN puts the filled d bands of Cu too high, so any transitions from them begin too low, in a true metal by some tenths of an eV.", "The lowest plasmon is taken as the first energy at which ε₁ rises through zero with an ε₂ under 2, or under 5 if that zero is sharp."], "values": {"unscreened_plasma_energy_of_free_electrons_eV": 4.99, "least_unscreened_plasma_energy_over_polarisations_eV": 4.17, "polarisation_of_plasmon_and_onset": "along c", "lowest_plasmon_eV": null, "interband_onset_eV": null, "reflectance_percent": {"450 nm": 59, "550 nm": 65, "633 nm": 68, "650 nm": 68}, "permittivity_at_633_nm": {"ε1": -12, "ε2": 18}, "interband_ε2": {"0.5 eV": 105, "0.75 eV": 52, "1 eV": 39, "1.25 eV": 30, "1.5 eV": 25, "2 eV": 17, "3 eV": 9.7, "5 eV": 6.3}, "plasmonic_quality_−ε1/ε2_at_633_nm": 0.66, "colour_CIELAB": {"L*": 84, "a*": 0, "b*": 5, "C*": 5}, "sunlight_absorbed_by_an_opaque_piece_percent": 30, "daylight_through_a_10_nm_film_percent": 26, "width_of_hyperbolic_range_eV": 0.0, "absorption_of_a_small_sphere_in_water_um2_per_um3": {"400 to 700 nm": 19, "700 to 1350 nm": 3.9}, "mean_interband_ε2_from_800_to_2500_nm": 44}, "structure": {"cell": {"a": 5.414, "b": 7.502, "c": 10.831}, "sites": [["Pd", "4a", 0, 0, 0], ["Pd", "16j", 0.25, 0.25, 0.1272], ["Cu", "4b", 0, 0, 0.5], ["Cu", "8i", 0, 0, 0.2517]], "relaxed_in": "r²SCAN", "starting_structure": "a calculated one from the Alexandria database"}, "ground_state": {"method": "r²SCAN", "program": "dft", "energy_above_hull_meV_per_atom": 18, "magnetic_order": "none"}, "notes_on_the_results": {"notes": ["The free electrons' plasma energy is 4.99 eV (5.3 along a, 4.2 along b and 5.4 along c). The plasmon is given for light polarised along c, where the crystal conducts best. That polarisation's ε₁ first rises through zero at 7.65 eV, but with an ε₂ of 2.2 that is too damped to count as a plasmon. With such a loss a zero counts only if its width is under a fifth of its energy, and this one's width is 3.39 eV. That polarisation has no plasmon up to 24 eV.", "For light polarised along c, the ε₂ of the transitions between bands is already over 1 at 0.3 eV, the lowest energy that is looked at, so no onset is given.", "At 633 nm, depending on the polarisation, it reflects 69% along a, 65% along b and 69% along c, a contrast of 4 points.", "The absorption of a small sphere of it in water has no strong, clear peak between 0.5 and 5 eV, but rises to 79 μm² per μm³ by 5 eV. The sphere's plasmon needs ε₁ near −3.5 and a small ε₂.", "From 7.49 eV to 7.67 eV, ε₁ is negative for one polarisation and positive for another. But to count as hyperbolic it has to be larger in size than ε₂ in both, and no such range is 0.05 eV wide. Within that stretch it comes nearest at 7.58 eV, where ε is −0.09 + 2.3i along a, 0.09 + 2.2i along b and −0.09 + 2.2i along c."]}, "run_times": {"this_property": ["r²SCAN single point with independent-particle optics (8 atoms, 512 k-points, 135 bands, k·p interpolation between the k-points): 2.9 min on 4 vCPUs (AMD EPYC)."]}}